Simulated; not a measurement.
{"formula": "PbFeCl5", "space_group": "C2/c", "property": "magnetic ground state among collinear orders", "method": {"name": "r²SCAN+U+rVV10 (U = 2.5 eV on Fe)", "program": "dft", "known_error": "On oxides and halides with a U in our tests, it told rightly whether a magnet has a net moment or is an antiferromagnet in 158 of 184, missed measured ordered moments by 0.3 μB on average, and gave an order to 10 of 11 that really have none. Its competing phases and elements may have used any of our builds. Put on one zero, their energies agreed within 0.13 meV per atom in nine of ten, but about one magnetic run in fifty ended in another state."}, "notes": ["The moments are spins alone, and a site's is that within a sphere whose radius is about 0.4 of its atom's shortest bond.", "A label such as Cl2 counts that element's sites, in the structure's order.", "The values with spin–orbit coupling rest on a further run, with no atom moved and the spins started along c. All the others leave it out.", "In our tests on five chlorides and bromides, the gap in r²SCAN with a U was up to 1.5 eV too narrow."], "caution": "Some of these results are doubtful; see the notes after them.", "structure": {"cell": {"a": 10.46, "b": 9.281, "c": 10.541, "beta": 119.45}, "sites": [["Pb", "4a", 0, 0, 0], ["Fe", "4e", 0, 0.4323, 0.25], ["Cl", "4e", 0, 0.9125, 0.25], ["Cl", "8f", 0.0395, 0.3038, 0.4432], ["Cl", "8f", 0.1912, 0.4241, 0.8188]], "relaxed_in": "r²SCAN+U+rVV10 (U = 2.5 eV on Fe)", "starting_structure": "a calculated one from the Alexandria database"}, "values": {"magnetic_order": "antiferromagnetic", "kind_of_order_is_decided_in_this_method": true, "net_moment_μB_per_formula_unit": 0.0, "site_moments_μB": {"Fe": [3.9, -3.9], "Cl2": [0.13, -0.13], "Cl3": [0.14, -0.14]}, "with_spin_orbit": {"sizes_of_spin_moments_μB": {"Fe": 3.89}}, "without_it_on_the_same_k_points": {"sizes_of_spin_moments_μB": {"Fe": 3.9}}, "list_of_orders": [{"order": "the ground state's order (spins opposed in all of the Fe–Fe pairs at 5.42 Å, all at 6.29 Å and none at 6.99 Å)", "energy_meV_per_magnetic_atom": -6.6}, {"order": "spins opposed in none of the Fe–Fe pairs at 5.42 Å, half at 6.29 Å and half at 6.99 Å", "energy_meV_per_magnetic_atom": -6.4}, {"order": "spins opposed in all of the Fe–Fe pairs at 5.42 Å, none at 6.29 Å and all at 6.99 Å", "energy_meV_per_magnetic_atom": -5.9}, {"order": "spins opposed in half of the Fe–Fe pairs at 5.42 Å, all at 6.29 Å and half at 6.99 Å", "energy_meV_per_magnetic_atom": -4.7}, {"order": "parallel spins", "energy_meV_per_magnetic_atom": 0}]}, "ground_state": {"method": "r²SCAN+U+rVV10", "program": "dft", "energy_above_hull_meV_per_atom": 111}, "notes_on_the_results": {"notes": ["By their coarse meshes of k-points, the list's energies can be several meV off.", "Spins are opposed in all of the Fe–Fe pairs at 5.42 Å and in all at 6.28 Å. The spins form alternating (001) layers, 4.6 Å apart.", "This is the lowest state found from 11 collinear starts. The list's distances and energies, per Fe, are from rougher runs with fewer k-points, on the structure relaxed from parallel spins. With the two compared states relaxed and with the full k-points, this state lies 6.7 meV per Fe below parallel spins. The list leaves out further states, from −4.4 up."]}}